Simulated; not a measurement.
{"series": "Reduction of W(VI) with 2 × chloride, at a net charge of q, to W(V), with a proton for each electron", "what_changes": "the net charge q, by protons", "about": "These values are gathered from the members' own records, and the series may have further members that aren't given here. A pair of members is compared in the methods that have both. The methods disagree on it if two put it in opposite orders, each by more than any stated margin, and it's otherwise too close to tell if one is within that margin. Signs are counted likewise. A percentage is null where the mean size is within the margin. Agreement between methods doesn't show that they're right.", "quantities": [{"quantity": "standard potential against the hydrogen electrode, in V, with 12 outer waters", "methods_and_checks": ["Single points in def2-TZVPD and SMD water, with any CCSD(T) in a local approximation (DLPNO) and near its basis limit, on B3LYP-D4's structures and vibrations of the lowest forms that a learned potential proposed, at 25 °C. Any CCSD(T) has ωB97M-V's outer waters. All methods share their arrangements, which scatter by about 6 kJ/mol a solute, so small differences between members may be chance. Against 76 potentials that were measured, or follow from measured constants, ωB97M-V's values with 12 outer waters were 0.20 V off on average (34% of their mean size), with a mean error of +0.12. The other methods' average misses were: PBE0-D3(BJ) 0.19, r²SCAN-D4 0.31, CCSD(T) 0.08 (on 12). Between like-charged cases that differ only in the ion or the ligand, the 104 changes were off by 35% of their measured mean size, and 96% of the 83 of 0.2 V or more had the right sign. Within one oxidation state, the 46 changes were off by 14% of their measured mean size, and 100% of the 35 of 0.2 V or more had the right sign. The check of ωB97M-V, whose marks were 0.3 V, 50% and 85%, was passed."], "members": [{"member": "q = 0", "note": "[WO₂Cl₂(H₂O)₂] + H⁺ + e⁻ ⇌ [WOCl₂(OH)(H₂O)₂].", "ωB97M-V": 0.33, "PBE0-D3(BJ)": 0.26, "r²SCAN-D4": 0.01}, {"member": "q = −1", "note": "[WO₂Cl₂(OH)(H₂O)]⁻ + H⁺ + e⁻ ⇌ [WOCl₂(OH)₂(H₂O)]⁻.", "ωB97M-V": -0.13, "PBE0-D3(BJ)": -0.24, "r²SCAN-D4": -0.45}, {"member": "q = −2", "note": "[WO₂Cl₂(OH)₂]²⁻ + H⁺ + e⁻ ⇌ [WOCl₂(OH)₃]²⁻.", "ωB97M-V": -0.37, "PBE0-D3(BJ)": -0.48, "r²SCAN-D4": -0.76}], "agreement": {"margin": 0.05, "all methods": {"on_each_member's_sign": {"agree": 2, "disagree": 0, "too_close_to_tell": 1}, "on_each_pair's_order": {"agree": 3, "disagree": 0}}, "PBE0-D3(BJ) against ωB97M-V": {"on_each_member's_sign": {"agree": 3, "disagree": 0}, "on_each_pair's_order": {"agree": 3, "disagree": 0}, "mean_difference": -0.0967, "mean_absolute_difference_as_percent_of_the_mean_size": 34.9, "mean_absolute_difference_in_changes_between_members_as_percent_of_their_mean_size": 5.7}, "r²SCAN-D4 against ωB97M-V": {"on_each_member's_sign": {"agree": 2, "disagree": 0, "too_close_to_tell": 1}, "on_each_pair's_order": {"agree": 3, "disagree": 0}, "mean_difference": -0.343, "mean_absolute_difference_as_percent_of_the_mean_size": 124.1, "mean_absolute_difference_in_changes_between_members_as_percent_of_their_mean_size": 10.0}}}, {"quantity": "standard potential against the hydrogen electrode, in V, with no outer waters", "methods_and_checks": ["Single points in def2-TZVPD and SMD water, with any CCSD(T) in a local approximation (DLPNO) and near its basis limit, on B3LYP-D4's structures and vibrations of the lowest forms that a learned potential proposed, at 25 °C. Each species' form was chosen by ωB97M-V, allowing for outer waters, and so needn't be its lowest without them, or in another method. Against 76 potentials that were measured, or follow from measured constants, ωB97M-V's values with no outer waters were 0.47 V off on average (83% of their mean size), with a mean error of +0.43. The other methods' average misses were: PBE0-D3(BJ) 0.36, r²SCAN-D4 0.27, LC-ωPBE-D3(BJ) 0.44, CCSD(T) 0.29 (on 12). Between like-charged cases that differ only in the ion or the ligand, the 104 changes were off by 29% of their measured mean size, and 99% of the 83 of 0.2 V or more had the right sign. Within one oxidation state, the 46 changes were off by 18% of their measured mean size, and 100% of the 35 of 0.2 V or more had the right sign. The check of ωB97M-V, whose marks were 0.3 V, 50% and 85%, was missed."], "members": [{"member": "q = 0", "note": "[WO₂Cl₂(H₂O)₂] + H⁺ + e⁻ ⇌ [WOCl₂(OH)(H₂O)₂].", "ωB97M-V": 0.04, "PBE0-D3(BJ)": -0.06, "r²SCAN-D4": -0.32, "LC-ωPBE-D3(BJ)": 0.13}, {"member": "q = −1", "note": "[WO₂Cl₂(OH)(H₂O)]⁻ + H⁺ + e⁻ ⇌ [WOCl₂(OH)₂(H₂O)]⁻.", "ωB97M-V": -0.09, "PBE0-D3(BJ)": -0.19, "r²SCAN-D4": -0.46, "LC-ωPBE-D3(BJ)": -0.01}, {"member": "q = −2", "note": "[WO₂Cl₂(OH)₂]²⁻ + H⁺ + e⁻ ⇌ [WOCl₂(OH)₃]²⁻.", "ωB97M-V": -0.44, "PBE0-D3(BJ)": -0.55, "r²SCAN-D4": -0.82, "LC-ωPBE-D3(BJ)": -0.36}], "agreement": {"margin": 0.05, "all methods": {"on_each_member's_sign": {"agree": 1, "disagree": 1, "too_close_to_tell": 1}, "on_each_pair's_order": {"agree": 3, "disagree": 0}}, "PBE0-D3(BJ) against ωB97M-V": {"on_each_member's_sign": {"agree": 2, "disagree": 0, "too_close_to_tell": 1}, "on_each_pair's_order": {"agree": 3, "disagree": 0}, "mean_difference": -0.103, "mean_absolute_difference_as_percent_of_the_mean_size": 54.4, "mean_absolute_difference_in_changes_between_members_as_percent_of_their_mean_size": 2.1}, "r²SCAN-D4 against ωB97M-V": {"on_each_member's_sign": {"agree": 2, "disagree": 0, "too_close_to_tell": 1}, "on_each_pair's_order": {"agree": 3, "disagree": 0}, "mean_difference": -0.37, "mean_absolute_difference_as_percent_of_the_mean_size": 194.7, "mean_absolute_difference_in_changes_between_members_as_percent_of_their_mean_size": 4.2}, "LC-ωPBE-D3(BJ) against ωB97M-V": {"on_each_member's_sign": {"agree": 1, "disagree": 0, "too_close_to_tell": 2}, "on_each_pair's_order": {"agree": 3, "disagree": 0}, "mean_difference": 0.0833, "mean_absolute_difference_as_percent_of_the_mean_size": 43.9, "mean_absolute_difference_in_changes_between_members_as_percent_of_their_mean_size": 2.1}}}]}